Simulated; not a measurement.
{"formula": "K2VTe3O12", "space_group": "R-3m", "property": "orbital make-up of the electronic states", "method": {"name": "r²SCAN, with Löwdin's projections of the states", "program": "our DFT code", "known_error": "In our tests on 61 crystals, our DFT code and VASP agreed within 0.05 eV on a centre and 1 point on a share nine times in ten, but another choice of orbitals often changes a share by 10 to 60% of itself, and typically moves a centre by 0.1 eV, or by 0.3 for an early metal's d and 0.7 for a metal's p."}, "notes": ["Our DFT code projects the states on free atoms' orbitals, made orthogonal by Löwdin's method, and our own script averages over energy, so counts and shares are approximate.", "A shell's centre is the mean energy of the middle 80% of its filled states, over all its element's atoms, and its marks are the means around their 10% and 90% points. Its count includes its share of the bonds, so a formally empty shell has one too.", "What a shell has below the lowest energy that is counted, as in the 2s bands of N, O and F, is left out, so its count can be short.", "Energies are from the valence-band top, and states are counted down to −12 eV, or −17 for K 3p and Te 5s. A shell may have gaps between its marks, so its centre is a mean and needn't be a level. Weight in a distant band can pull a mark far out, and the centre too.", "The shares of the highest filled and the lowest empty state are means over any states that are degenerate with them. Those within 0.3 eV can differ, since a flatter band nearby can outweigh that state.", "The rest of the states lies in shells that aren't named, such as most elements' outer s, or in no orbital, as between the atoms. Most metals' empty p shells aren't projected on, so their neighbours' counts and shares take in part of that weight.", "These states are calculated without spin–orbit coupling, which would split Te 5p.", "The remaining notes are on the crystal's structure and ground state.", "r²SCAN can choose the wrong magnetic order, or give one to a crystal that really has none."], "caution": "The crystal's structure or ground state is in some doubt; see the notes after the results.", "structure": {"cell": {"a": 7.168, "c": 17.091}, "sites": [["K", "6c", 0, 0, 0.3661], ["V", "3a", 0, 0, 0], ["Te", "9d", 0.5, 0, 0.5], ["O", "18h", 0.1292, 0.8708, 0.9397], ["O", "18h", 0.1316, 0.8684, 0.1938]], "relaxed_in": "r²SCAN", "starting_structure": "a calculated one from the Alexandria database"}, "values": {"filled_shells": {"K 3p": {"electrons_per_atom": 6.0, "centre_eV": -13.19, "lower_mark_eV": -13.2, "upper_mark_eV": -13.1}, "V 3d": {"electrons_per_atom": 2.9, "centre_eV": -3.79, "lower_mark_eV": -7.2, "upper_mark_eV": 0.0}, "Te 5s": {"electrons_per_atom": 0.7, "centre_eV": -11.43, "lower_mark_eV": -12.7, "upper_mark_eV": -6.8}, "Te 5p": {"electrons_per_atom": 1.2, "centre_eV": -7.34, "lower_mark_eV": -9.4, "upper_mark_eV": -4.7}, "O 2p": {"electrons_per_atom": 4.9, "centre_eV": -4.05, "lower_mark_eV": -7.4, "upper_mark_eV": -2.2}}, "shares_within_0.3_eV_of_the_valence_band_top_percent": {"V 3d": 66, "O 2p": 26, "Te 5s": 4, "Te 5p": 1, "the rest": 3}, "shares_within_0.3_eV_of_the_conduction_band_bottom_percent": {"V 3d": 64, "O 2p": 22, "Te 5s": 6, "Te 5p": 3, "the rest": 6}, "shares_of_the_highest_filled_state_percent": {"V 3d": 69, "O 2p": 24, "Te 5s": 3, "Te 5p": 1, "the rest": 3}, "shares_of_the_lowest_empty_state_percent": {"V 3d": 61, "O 2p": 18, "Te 5s": 8, "Te 5p": 5, "the rest": 7}}, "ground_state": {"method": "r²SCAN", "program": "our DFT code", "energy_above_hull_meV_per_atom": 2, "magnetic_order": "antiferromagnetic"}, "notes_on_the_results": {"notes": ["The highest energy at which K 3p holds most of the states is −13.14 eV, and the next band begins 0.30 eV above that.", "The remaining notes are on the crystal's structure and ground state.", "The spins lie 7.0 Å or more apart and hardly couple, so they would be paramagnetic at all but the lowest temperatures.", "Without a U, the gap in r²SCAN of a compound with moments on an open d shell can be several times too narrow."]}, "run_times": {"this_property": ["Our DFT code, r²SCAN single point with density of states (36 atoms, 5×5×5 k-mesh, 9×9×9 k-mesh for the density of states, spin-polarised): 87 s on 16 vCPUs (Intel Xeon)."]}}